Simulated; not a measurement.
{"formula": "Ca2Au6Si", "space_group": "Fm-3m", "property": "optical response and colour of a metal", "method": {"name": "r²SCAN", "program": "dft", "known_error": "In our tests on 21 metals, its reflectance near 633 nm missed the measured one by 4 percentage points in the median, but by 19 to 28 in copper, TiN and AuAl₂, and in an earlier test by 38 in VN."}, "notes": ["The spectrum is that of independent particles, without local fields or spin–orbit coupling. The free electrons' damping isn't calculated, but taken as 0.1 eV. The transitions between bands are smeared by 0.1 eV, and their lifetimes, which would smooth peaks and dips, are left out.", "A reflectance is a flat surface's at normal incidence, and the colour is that of its mirror reflection in daylight. They and ε are means over polarisations. The film is free-standing and has that mean ε, and the sunlight is AM1.5G. The sphere is far smaller than the wavelength, and a value for a range is a mean over photon energy. The dip is the lowest clear local minimum from 390 to 750 nm, and its place is only rough.", "r²SCAN puts the filled d bands of Au too high, so any transitions from them begin too low, in a true metal by some tenths of an eV.", "The lowest plasmon is taken as the first energy at which ε₁ rises through zero with an ε₂ under 2, or under 5 if that zero is sharp. The strongest peak of energy loss can lie far higher. Over 8 eV ε₁ often grazes zero, so the plasmon can be many eV wide, and another zero could have counted. Its energy hasn't been tested against measurement."], "structure": {"cell": {"a": 9.017}, "sites": [["Ca", "8c", 0.25, 0.25, 0.25], ["Au", "24e", 0.2716, 0, 0], ["Si", "4a", 0, 0, 0]], "relaxed_in": "r²SCAN", "starting_structure": "a calculated one from the Open Quantum Materials Database"}, "values": {"unscreened_plasma_energy_of_free_electrons_eV": 6.4, "lowest_plasmon_eV": 10.81, "interband_onset_eV": null, "reflectance_percent": {"450 nm": 73, "550 nm": 65, "633 nm": 66, "650 nm": 66}, "permittivity_at_633_nm": {"ε1": -10, "ε2": 15}, "dip_in_reflectance": {"wavelength_nm": 540, "reflectance_percent": 65}, "interband_ε2": {"0.5 eV": 66, "0.75 eV": 43, "1 eV": 38, "1.25 eV": 17, "1.5 eV": 12, "2 eV": 14, "3 eV": 4.4, "5 eV": 4.3}, "plasmonic_quality_−ε1/ε2_at_633_nm": 0.71, "colour_CIELAB": {"L*": 85, "a*": 1, "b*": -5, "C*": 5}, "sunlight_absorbed_by_an_opaque_piece_percent": 25, "daylight_through_a_10_nm_film_percent": 28, "absorption_of_a_small_sphere_in_water_um2_per_um3": {"400 to 700 nm": 22, "700 to 1350 nm": 3.6}, "mean_interband_ε2_from_800_to_2500_nm": 33}, "ground_state": {"method": "r²SCAN", "program": "dft", "energy_above_hull_meV_per_atom": 57, "magnetic_order": "none"}, "notes_on_the_results": {"notes": ["The mean ε₁ first rises through zero at 5.20 eV, but with an ε₂ of 4.1 that is too damped to count as a plasmon. With such a loss a zero counts only if its width is under a fifth of its energy, and this one's width is 5.01 eV. The lowest zero that is sharp, or has little loss, is the plasmon at 10.81 eV.", "The mean ε₂ of the transitions between bands is already over 1 at 0.3 eV, the lowest energy that is looked at, so no onset is given. A clear window, in which it stays under 1 just above the plasmon, is looked for only where the plasmon lies under 5 eV.", "Between 0.5 and 5 eV, a small sphere of it in water absorbs with its most prominent peak at 3.56 eV, where its cross-section for each volume is 91 μm² per μm³ and ε is −2.6 + 4.0i. The sphere's plasmon needs ε₁ near −3.5 and a small ε₂."]}, "run_times": {"this_property": ["r²SCAN single point with independent-particle optics (9 atoms, 7×7×7 k-mesh, 134 bands, k·p interpolation between the k-points): 40 s on 4 vCPUs (AMD EPYC)."]}}